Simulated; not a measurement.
{"formula": "RhF3", "space_group": "R-3c", "property": "surface energy and band edges", "of": {"face": "(1 0 -1 0)", "termination": "RhF3, with RhF3 at 1.41 Å beneath it as cut"}, "method": {"name": "r²SCAN on a slab, with HSE06 for the band edges that are marked so", "program": "dft", "known_error": "In our tests on ten faces, ionisation energies were on average 0.4 eV off in HSE06 and 0.8 in r²SCAN, and up to 1.1 and 1.7 too low (MgO), and seven faces' affinities 0.3 and 0.4 eV off on average, and up to 0.9 and 1.2; the surface energy is untested."}, "notes": ["The band edges are the crystal's own, and leave out the face's states in the gap.", "The cut breaks 12.0 Rh–F (1.98 Å) bonds per nm², for the two new faces together.", "The slab is bare and stoichiometric. A learned potential (PET-OMat) chose its cut and starting positions, from which r²SCAN relaxed it, with its middle held. A reconstruction may have been missed.", "The remaining notes are on the crystal's structure and ground state.", "In our tests on compounds of Rh, Ir, Pd, Pt or Au with oxygen or a halogen, the gap in r²SCAN was typically 30 to 50% narrower than HSE06's, which may itself be too wide."], "structure": {"cell": {"a": 4.884, "c": 13.603}, "sites": [["Rh", "6b", 0, 0, 0], ["F", "18e", 0.3344, 0, 0.25]], "relaxed_in": "r²SCAN", "starting_structure": "a measured one from the Crystallography Open Database", "slab": {"atoms": 96, "thickness_A": 16.9, "surface_cell": {"a": 4.88, "b": 13.6, "gamma": 90.0}}}, "values": {"surface_energy_J_per_m2": 1.56, "ionisation_energy_eV": 6.78, "electron_affinity_eV": 5.41, "ionisation_energy_hse06_eV": 7.73, "electron_affinity_hse06_eV": 4.58, "gap_at_face_eV": 0.48, "empty_surface_states_below_conduction_bottom_eV": 0.89, "tensile_surface_stress_averaged_over_directions_N_per_m": 0.1, "outer_atoms_move_out_from_slab_middle_A": {"F": {"least": -0.05, "greatest": 0.26}, "Rh": -0.09}}, "ground_state": {"method": "r²SCAN", "program": "dft", "energy_above_hull_meV_per_atom": 0, "magnetic_order": "none"}, "run_times": {"this_property": ["The learned potential PET-OMat, first guess at the structure, which DFT may not use (8 atoms): 13 s on 4 vCPUs (AMD EPYC).", "The learned potential PET-OMat, screening and relaxations of candidate slabs, 3 runs (at most 128 atoms): from 61 s (1 face) to 9.9 min (13 faces) on 16 vCPUs, summing to 12 min.", "r²SCAN relaxation in a fixed cell, 6 runs (cell with vacuum): from 10 s (24 atoms, 12 k-points, 5 steps) to 71 s (80 atoms, 15 k-points, 4 steps) on 16 vCPUs (AMD EPYC), summing to 3.6 min.", "r²SCAN single point, 9 runs: from 10 s (16 atoms, 216 k-points) to 89 s (80 atoms, 24 k-points, cell with vacuum) on 16 vCPUs (AMD EPYC), summing to 4.9 min.", "r²SCAN single point, 3 runs: from 12 s (8 atoms, 432 k-points) to 16 s (8 atoms, 360 k-points) on 4 vCPUs (AMD EPYC), summing to 41 s.", "r²SCAN single point with band energies, 3 runs (cell with vacuum): from 48 s (40 atoms, 36 k-points, bands at 38 k-points) to 2.2 min (80 atoms, 24 k-points, bands at 29 k-points) on 16 vCPUs (AMD EPYC), summing to 4.7 min.", "r²SCAN single point with band energies, 2 runs (8 atoms, bands at 1 k-point): 5 s (108 k-points) and 6 s (196 k-points) on 4 vCPUs (AMD EPYC).", "HSE06 single point with band energies (8 atoms, 196 k-points, bands at 3 k-points): 21 s on 16 vCPUs (AMD EPYC).", "HSE06 single point, 3 runs (cell with vacuum): from 46 s (24 atoms, 12 k-points) to 4.0 min (64 atoms, 8 k-points) on 16 vCPUs (AMD EPYC), summing to 6.3 min.", "Together these used 8.6 vCPU-hours.", "These runs were for 3 cuts of its faces together."]}}